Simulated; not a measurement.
{"formula": "MgNiAl4O8", "space_group": "R3m", "property": "band gap and magnetic moments under pressure", "method": {"name": "r²SCAN+U (U = 2.4 eV on Ni), from cells of slightly less and more volume with the shape and atoms relaxed, at 0 K", "program": "dft", "known_error": "In our tests of r²SCAN on nine mostly stiff crystals without moments, the gap's dE/d ln V was on average 1.0 eV from the measured one and its dE/dP 7 meV per GPa, though a soft crystal's error per GPa can be many times that, and those tests say nothing of a magnet's slopes."}, "notes": ["The remaining notes are on the crystal's structure and ground state.", "In our tests on oxides of divalent Mn or Ni, the gap in r²SCAN with a U was mostly too narrow, by up to 1.8 eV.", "r²SCAN+U can choose the wrong magnetic order, or give one to a crystal that really has none."], "values": {"gap_slope_with_pressure_meV_per_GPa": 27.7, "gap_slope_with_log_volume_eV": -5.77, "least_direct_gap_slope_with_log_volume_eV": -5.72, "log_moment_slope_with_log_volume": 0.01, "hydrostatic_bulk_modulus_GPa": 208}, "structure": {"cell": {"a": 5.691, "c": 14.063}, "sites": [["Mg", "3a", 0, 0, 0], ["Ni", "3a", 0, 0, 0.3759], ["Al", "3a", 0, 0, 0.7565], ["Al", "9b", 0.1624, 0.8376, 0.2114], ["O", "3a", 0, 0, 0.1376], ["O", "3a", 0, 0, 0.6229], ["O", "9b", 0.1612, 0.8388, 0.4693], ["O", "9b", 0.1797, 0.8203, 0.9494]], "relaxed_in": "r²SCAN+U (U = 2.4 eV on Ni)", "starting_structure": "a calculated one from the Alexandria database"}, "ground_state": {"method": "r²SCAN+U", "program": "dft", "energy_above_hull_meV_per_atom": 36, "band_gap_eV": 4.22, "magnetic_order": "antiferromagnetic"}, "notes_on_the_results": {"notes": ["With 2% less and more volume (steps of 0.02 in ln V), and the shape and atoms relaxed, in the same magnetic order, the pressure changes by +4.34 and −3.99 GPa, which is a bulk modulus of 208 GPa. Each 1% of volume changes a by 0.33% and c by 0.33%.", "The r²SCAN+U gap changes by +116 meV when squeezed and by −115 meV when stretched, so dE/d ln V is −5.77 eV and dE/dP is 27.7 meV per GPa.", "The least direct gap changes by +115 meV when squeezed and by −114 meV when stretched, so its dE/d ln V is −5.72 eV and its dE/dP is 27.5 meV per GPa.", "The integral of the spin density's size, which is 0.15 μB per atom, changes by −0.01% when squeezed and by +0.01% when stretched, so d ln m/d ln V is 0.01."]}, "run_times": {"this_property": ["r²SCAN+U relaxation in a fixed cell, 5 runs (28 atoms, 196 k-points, spin-polarised): from 15 s (3 steps) to 51 s (4 steps) on 16 vCPUs, summing to 2.2 min.", "r²SCAN+U single point with band energies, 3 runs (28 atoms, 196 k-points, spin-polarised): from 19 s (bands at 21 k-points) to 22 s (bands at 27 k-points) on 16 vCPUs (AMD EPYC), summing to 61 s.", "Together these used 51 vCPU-minutes."]}}